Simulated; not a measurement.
{"formula": "MgPdF6", "space_group": "P-31c", "property": "refractive index and optical absorption", "method": {"name": "r²SCAN by independent particles, moved to HSE06's gap, without excitons, local fields, phonons or spin–orbit coupling", "program": "dft", "known_error": "In our tests on 54 crystals with direct gaps over 1.2 eV, it missed the refractive index measured below the gap by 3% on average, while Abbe numbers were about a quarter too high, and absorption near the edge was often only half the measured."}, "notes": ["If this gap lies between the filled and the empty d levels of Pd, excitations within that shell can absorb light far below it.", "The onsets share the error of HSE06's gap. We have no test on such crystals, and in our tests on nine compounds of Pd, Pt or Ir without moments, none an oxide, fluoride or chloride, HSE06 missed the measured gap by 0.3 eV on average, either way.", "The remaining notes are on the crystal's structure and ground state.", "In our tests on compounds of Rh, Ir, Pd, Pt or Au with oxygen or a halogen, the gap in r²SCAN was typically 30 to 50% narrower than HSE06's, which may itself be too wide."], "caution": "The crystal's structure or ground state is in some doubt; see the notes after the results.", "structure": {"cell": {"a": 4.864, "c": 9.17}, "sites": [["Mg", "2c", "1/3", "2/3", 0.25], ["Pd", "2b", 0, 0, 0], ["F", "12i", 0.0121, 0.3259, 0.1217]], "relaxed_in": "r²SCAN", "starting_structure": "a calculated one from the Alexandria database"}, "values": {"refractive_index_at_long_wavelengths": 1.71, "electronic_permittivity": 2.93, "refractive_index_at_589_nm": 1.75, "birefringence_at_long_wavelengths": 0.003, "birefringence_at_589_nm": 0.002, "abbe_number": 27, "onset_of_direct_absorption_at_1_per_μm_eV": 4.35, "onset_above_band_gap_eV": 0.27, "onset_of_direct_absorption_at_10_per_μm_eV": 4.54, "direct_absorption_at_589_nm_per_μm": 0, "efficiency_of_an_ideal_solar_cell_0.5_μm_thick_by_direct_absorption_percent": 0.0}, "ground_state": {"method": "r²SCAN", "program": "dft", "energy_above_hull_meV_per_atom": 8, "magnetic_order": "none"}, "notes_on_the_results": {"notes": ["Every transition is moved up by 1.77 eV, which makes the least direct gap 4.09 eV, as in HSE06. That is also its band gap.", "The transition across r²SCAN's least direct gap, at M, is forbidden or nearly so: its Kane energy 2|p|²/m is under 0.01 eV. The first transition at that point whose mean Kane energy is 1 eV or more lies 2.34 eV higher.", "Up to 11 eV, the mean ε₂, smoothed by 0.1 eV, has peaks of 0.93 at 4.7 eV, 4.6 at 6.6 eV and 10 at 7.8 eV.", "The remaining notes are on the crystal's structure and ground state.", "The crystal lies 8 meV per atom above another structure of this formula, a measured one (COD 1537398) in space group R-3."]}, "run_times": {"this_property": ["HSE06 single point with band energies (16 atoms, 75 k-points, bands at 5 k-points): 27 s on 16 vCPUs (AMD EPYC).", "r²SCAN single point with independent-particle optics (16 atoms, 108 k-points, 124 bands, k·p interpolation between the k-points): 35 s on 4 vCPUs (AMD EPYC).", "r²SCAN single point with independent-particle optics (16 atoms, 108 k-points, 1 k-point for the optics, 33 empty bands): 9 s on 4 vCPUs (AMD EPYC).", "Together these used 10 vCPU-minutes."]}}